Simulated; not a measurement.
{"formula": "CoIr2", "space_group": "Pnma", "property": "electric field gradients and quadrupole couplings", "method": {"name": "r²SCAN", "program": "dft", "known_error": "These runs use the DFT code's usual PAW data, as the ground state did."}, "notes": ["The gradients are for atoms at rest. Vzz is the tensor's principal value of largest size. A coupling is the size of eQVzz/h, for the isotope's tabulated quadrupole moment Q (Stone, IAEA, INDC(NDS)-0833, 2021). A site's number counts its element's sites in the structure's order.", "Spin–orbit coupling is left out, which can move the gradients at and beside Ir. In our tests it moved some heavy elements' by next to nothing, and Bi's in Bi₂Se₃ by over half.", "The remaining notes are on the crystal's structure and ground state.", "r²SCAN puts the magnetic metals Cr, Fe and Co too low in energy beside many of their compounds, so one that has been made can seem unstable, most of all where that element is among its competing phases.", "r²SCAN can give a metal moments that are too large, or that the real one lacks, and can choose the wrong order."], "caution": "Some of these results are doubtful; see the notes after them.", "structure": {"cell": {"a": 5.308, "b": 3.771, "c": 7.939}, "sites": [["Co", "4c", 0.1257, 0.25, 0.0856], ["Ir", "4c", 0.1197, 0.25, 0.7507], ["Ir", "4c", 0.1341, 0.25, 0.4193]], "relaxed_in": "r²SCAN", "starting_structure": "a calculated one from the Alexandria database"}, "values": {"sites": {"Co": {"Vzz_1e21_V_per_m2": -2.51, "asymmetry": 0.67, "isotope": "59Co", "quadrupole_coupling_size_MHz": 25.5, "highest_NQR_line_MHz": 5.2}, "Ir1": {"Vzz_1e21_V_per_m2": -8.9, "asymmetry": 0.27, "Vzz_axis": "at 62° to its shortest bond (to Ir)", "isotope": "191Ir", "quadrupole_coupling_size_MHz": 176, "highest_NQR_line_MHz": 88.9}, "Ir2": {"Vzz_1e21_V_per_m2": 8.58, "asymmetry": 0.64, "isotope": "191Ir", "quadrupole_coupling_size_MHz": 169, "highest_NQR_line_MHz": 90.2}}}, "ground_state": {"method": "r²SCAN", "program": "dft", "energy_above_hull_meV_per_atom": 53, "magnetic_order": "antiferromagnetic"}, "notes_on_the_results": {"notes": ["By Löwdin's projections in the DFT code, Ir1's d orbitals hold 7.92 electrons, and dxy + dx²−y² − (dxz + dyz)/2 − dz² is +0.04, with z along the axis of Vzz; Ir2's d orbitals hold 7.94 electrons, and dxy + dx²−y² − (dxz + dyz)/2 − dz² is −0.01, with z along the axis of Vzz. These counts move charge from anions to cations, so they compare only between sites with like neighbours, and to about 0.03 electron. A positive imbalance makes Vzz more positive, but uneven p orbitals, which aren't counted, often outweigh it.", "The gradient at Ir1 and Ir2 is less sure than the known error says.", "At Co, a coarser mesh of k-points may change the gradient by up to a quarter, or by 0.04 × 10²¹ V/m² where it is small.", "The gradients are those of the magnetic state, whose order, uneven filling of the orbitals or slight distortion can give a site a gradient or an asymmetry that the structure's symmetry forbids. Where it makes a site's atoms differ, the largest is given. Vzz runs from −8.90 to −8.57 at Ir1, from +6.75 to +8.58 at Ir2 and from −2.51 to −1.95 at Co. An NQR line leaves out the hyperfine field of that order, which would split it.", "The remaining notes are on the crystal's structure and ground state.", "Another structure of this formula, one from Alexandria in space group Immm, lies 6 meV per atom below the crystal.", "In its magnetic order, a distortion shifts atoms by up to 0.03 Å, which is averaged out in the structure that is given."]}, "run_times": {"this_property": ["r²SCAN single point with electric field gradients (24 atoms, 576 k-points, spin-polarised): 5.5 min on 16 vCPUs (Intel Xeon).", "r²SCAN single point with electric field gradients on a coarser k-mesh as a check (24 atoms, 320 k-points, spin-polarised): 2.8 min on 16 vCPUs (Intel Xeon).", "r²SCAN single point (24 atoms, 320 k-points, spin-polarised): 3.1 min on 16 vCPUs (Intel Xeon).", "Together these used 3.0 vCPU-hours."]}}